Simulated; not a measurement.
{"formula": "Sr3Au4Ge4", "space_group": "Immm", "property": "relaxed structure and formation energy", "method": {"name": "r²SCAN", "program": "our DFT code", "known_error": "On alloys and other crystals with few anions or none in our tests, it missed measured formation enthalpies by 0.05 eV per atom and volumes by 1.5% on average. Its competing phases and elements may have used any of our builds. Put on one zero, their energies agreed within 0.13 meV per atom in nine of ten, but about one magnetic run in fifty ended in another state."}, "notes": ["A learned potential took the relaxation's first steps, and DFT finished it. No distortion of lower symmetry was looked for, except any that an order of spins or orbitals brings, so the crystal may be unstable against one.", "The values with spin–orbit coupling rest on a further run, with no atom moved. All the others leave it out. In our tests on six compounds, our DFT code and VASP differed by 0.01 eV per atom on average in the coupling's effect on the formation energy.", "The hull is built from a list of measured and predicted phases of these elements, in the same method. Most of those were relaxed by a learned potential and then loosely by DFT, which in a few left the potential's cell as it was.", "In our tests the cohesive energies of 22 transition metals missed by 0.4 eV per atom on average, and a compound carries its elements' errors in proportion.", "The states at the Fermi level are averaged over about 0.1 eV.", "A label such as Sr1 counts that element's sites, in the structure's order.", "The formation energy is relative to fcc Sr (ferromagnetic in r²SCAN, unlike the real metal; the moments lower that metal by about 8 meV per Sr atom), fcc Au and diamond Ge."], "structure": {"cell": {"a": 4.495, "b": 4.497, "c": 25.921}, "sites": [["Sr", "2a", 0, 0, 0], ["Sr", "4j", 0.5, 0, 0.3509], ["Au", "4i", 0, 0, 0.4459], ["Au", "4j", 0.5, 0, 0.1958], ["Ge", "4i", 0, 0, 0.2498], ["Ge", "4j", 0.5, 0, 0.0972]], "relaxed_in": "r²SCAN", "before_relaxation": {"source": "a calculated one from the Alexandria database", "space_group": "Immm", "cell": {"a": 4.42, "b": 4.55, "c": 26.712}, "sites": [["Sr", "2a", 0, 0, 0], ["Sr", "4j", 0.5, 0, 0.3514], ["Au", "4i", 0, 0, 0.4469], ["Au", "4j", 0.5, 0, 0.1936], ["Ge", "4i", 0, 0, 0.2505], ["Ge", "4j", 0.5, 0, 0.0969]]}}, "values": {"formation_energy_eV_per_atom": -0.608, "energy_above_hull_meV_per_atom": 41, "cohesive_energy_eV_per_atom": 3.75, "band_gap_eV": 0.0, "states_at_fermi_level_per_eV_per_atom": 0.48, "unenhanced_sommerfeld_coefficient_mJ_per_K2_per_mol_of_atoms": 1.14, "density_g_per_cm3": 8.5, "volume_Å3_per_atom": 23.82, "magnetic_order": "none", "formation_energy_with_spin_orbit_eV_per_atom": -0.626, "band_gap_with_spin_orbit_eV": 0.0, "states_at_fermi_level_with_spin_orbit_per_eV_per_atom": 0.46, "dimensions_of_bonding": 3, "is_polar": false, "nearest_neighbours_Å": {"Au–Ge": 2.51, "Sr–Au": 3.33, "Sr–Ge": 3.38}, "neighbours": {"Sr1": "4 Ge at 3.38 Å and 8 Au at 3.47 Å", "Sr2": "6 Au (2 at 3.33 and 4 at 3.40 Å) and 8 Ge at 3.45 Å", "Au1": "2 Ge at 2.51 Å (127° apart), 1 Au at 2.80 Å and 6 Sr (2 at 3.33 and 4 at 3.47 Å)", "Au2": "5 Ge (1 at 2.56 and 4 at 2.65 Å) and 4 Sr at 3.40 Å", "Ge1": "4 Au at 2.65 Å, 4 Ge at 3.18 Å and 4 Sr at 3.45 Å [distorted cuboctahedron]", "Ge2": "3 Au (2 at 2.51 and 1 at 2.56 Å) and 6 Sr (2 at 3.38 and 4 at 3.45 Å)"}, "lowest_mixture_of_other_formulas": [{"formula": "Sr2AuGe3", "space_group": "Fmmm", "share_of_atoms": 0.545, "formation_energy_eV_per_atom": -0.722, "structure_is_from": "OQMD"}, {"formula": "SrAu3Ge", "space_group": "P4/nmm", "share_of_atoms": 0.455, "formation_energy_eV_per_atom": -0.554, "structure_is_from": "the Materials Project"}], "energy_above_that_mixture_meV_per_atom": 37}, "repeats": [{"of": "relaxation and ground state", "report": ["VASP relaxed Sr₃Au₄Ge₄ again in r²SCAN, from our DFT code's structure but with its own starting spins, with VASP's own PAW files and energies of the elements. Our DFT code's values are in brackets.", "It has space group Immm, with a = 4.448 Å (4.495 Å), b = 4.517 Å (4.497 Å), c = 26.006 Å (25.921 Å), and no atom shifted by more than 0.017 Å within the cell.", "Formation energy: −0.611 eV per atom (−0.608).", "Volume: 23.75 Å³ per atom (23.82).", "Gap: 0.00 eV (0.00)."], "run_times": {"this_calculation": ["The learned potential PET-OMat, finite-difference Hessian to precondition DFT's relaxation, 2 runs (11 atoms): 7 to 8 s each on 4 vCPUs (AMD EPYC)."]}}], "notes_on_the_results": {"notes": ["The crystal lies 41 meV per atom above another structure of this formula, one from OQMD in space group Immm too but with its atoms arranged differently. That structure has a formation energy of −0.649 eV per atom and 23.5 Å³ per atom, and is listed with 11 atoms in its primitive cell. On its own mesh of k-points, that structure's gap is zero in r²SCAN.", "No lower state came from starting with parallel or opposed spins."]}, "run_times": {"relaxation_and_ground_state": ["The learned potential PET-MAD, first guess at the structure, which DFT may not use (11 atoms): 13 s on 4 vCPUs (AMD EPYC).", "Our DFT code, r²SCAN single point, 10 runs (11 atoms): from 13 s (128 k-points, light settings) to 63 s (120 k-points, spin-polarised, light settings) on 4 vCPUs (Intel Xeon), summing to 4.5 min.", "Our DFT code, r²SCAN single point, 5 runs (22 atoms, spin-polarised, light settings): from 18 s to 47 s (both of those: 120 k-points) on 16 vCPUs, summing to 2.7 min.", "Our DFT code, r²SCAN relaxation (11 atoms, 144 k-points, 6 steps): 17 s on 16 vCPUs (Intel Xeon).", "Our DFT code, r²SCAN single point with band energies (11 atoms, 200 k-points, bands at 171 k-points): 28 s on 16 vCPUs (Intel Xeon).", "Our DFT code, r²SCAN single point with density of states (11 atoms, 147 k-points, 1,176-point k-mesh for the density of states): 36 s on 16 vCPUs (Intel Xeon).", "Our DFT code, r²SCAN+SOC single point with density of states (11 atoms, 147 k-points, 1,176-point k-mesh for the density of states): 60 s on 16 vCPUs (Intel Xeon).", "Together these used 99 vCPU-minutes."]}}